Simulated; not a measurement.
{"formula": "Al2Se3", "space_group": "Cc", "property": "point defect", "of": {"defect": "As on Se's site", "site": ["Se", "4a", 0.3628, 0.4112, 0.1152]}, "method": {"name": "r²SCAN supercell at one k-point, searched from several starting structures in PBEsol, corrected for its size, and set against HSE06's band edges", "program": "VASP 6.6.1, with our DFT code for the band edges and the permittivity, and pydefect 0.10.1 for the correction", "known_error": "Twenty-four acceptors' levels were 0.26 eV from measured ones on average, and mostly too deep, and localised holes were up to 0.8 eV too deep; formation energies were 0.5 eV off for Schottky and Frenkel pairs, nearly all in halides, and a like calculation of neutral oxygen vacancies was 0.8 eV off."}, "notes": ["The remaining notes are on the crystal's structure and ground state.", "The gap in r²SCAN is typically 20 to 30% too narrow, by our tests."], "caution": "Some of these results are doubtful; see the notes after them.", "structure": {"cell": {"a": 11.824, "b": 6.78, "c": 7.392, "beta": 121.09}, "sites": [["Al", "4a", 0, 0.0657, 0], ["Al", "4a", 0.1589, 0.4035, 0.4879], ["Se", "4a", 0.0292, 0.4139, 0.1035], ["Se", "4a", 0.2021, 0.0889, 0.6288], ["Se", "4a", 0.3628, 0.4112, 0.1152]], "relaxed_in": "r²SCAN", "starting_structure": "a measured one from the Crystallography Open Database"}, "values": {"host_band_gap_eV": 2.89, "stable_charges": [0, -1], "further_charges_may_be_stable": true, "transition_levels": [{"charges": "0/-1", "above_valence_band_eV": 0.93, "below_conduction_band_eV": 1.96, "kind": "hole localised at the defect"}], "formation_energy_with_fermi_level_at_valence_band_top_eV": {"+2": 1.56, "+1": 1.3, "0": 0.97, "-1": 1.9}, "formation_energy_with_fermi_level_in_mid_gap_eV": 0.45, "growth_for_these_energies": {"favours_the_defect": "most", "chemical_potentials_from_elements_at_0_K_eV": {"As": 0.0, "Se": -0.84}, "in_equilibrium_with": ["elemental As", "solid AlAs from the Materials Project"]}, "unpaired_electrons": {"0": 1, "-1": 0}, "capture_of_a_carrier": {"charge_before": 0, "captures": "electron", "zero_phonon_line_eV": 1.96, "relaxation_energy_eV": 0.56, "mean_phonon_energy_meV": 32, "huang_rhys_factor": 17.5, "classical_barrier_to_nonradiative_capture_eV": 0.89, "emission_peak_if_radiative_eV": 1.41, "emission_width_at_300_K_eV": 0.42}}, "ground_state": {"method": "r²SCAN", "program": "our DFT code", "energy_above_hull_meV_per_atom": 0, "magnetic_order": "none"}, "notes_on_the_results": {"notes": ["Charges from +3 to −1 were calculated, in a supercell of 50 atoms whose images lie 10.2 Å apart. There, at one mean-value k-point, away from Γ, VASP relaxed 21 defect structures with PBEsol, and then, with r²SCAN, the best at each charge that the defect held. A relaxation stops, often at its first step in the second functional, once it is predicted to gain under 4 meV more in the first or 8 meV in the second, and that gain is counted. One that runs out of steps may have up to 50 meV left. The size correction (after Kumagai and Oba) uses a static permittivity of 7.2 to 10.3 by axis. Of three sites it is on the one that is lowest at a charge of −1, by 0.00 and 0.81 eV in PBEsol. Its other charges were started only there, and on another site its levels may differ.", "Aligned by the mean electrostatic potential, HSE06's valence-band top lies 0.35 eV below r²SCAN's, and its conduction-band bottom 0.03 eV above r²SCAN's, whose gap is 2.51 eV with the supercell's settings. Unless it is said below, a deep level stays put while those edges move, so its depth changes by that edge's shift.", "At the level (0/−1) the hole is localised on a single As (one with 3 Al neighbours). Its energy is taken from the orbital that it empties, in the distorted cell with that orbital filled, since r²SCAN would spread it out, and moves with the valence-band top from r²SCAN to HSE06. It isn't known whether the defect can turn positive, since no starting structure put a second hole into the first one's distortion.", "At a charge of −1, it has 3 Al at 2.39 Å, where Se had 3 Al at 2.44 Å. At a charge of 0 the defect has the localised hole. 64% of its orbital is on one As, with 7% on one Se nearby. The As's 3 bonds to Al, of 2.39 Å, lengthen by 0.05 Å. The As moves 0.36 Å relative to those neighbours.", "At a charge of +1 it or the atoms near it can rearrange, but the best such structure that was found misses being stable by 0.33 eV where it comes nearest: it has 3 Al at 2.47 to 2.63 Å and 1 Se at 2.74 Å, where Se had 3 Al at 2.44 Å, and lies 0.4 Å off the site.", "At a charge of 0 the defect can capture an electron from the conduction-band bottom, which frees 1.96 eV. The atoms then move, by 4.5 amu^½ Å in mass-weighted distance, and give 0.56 eV to phonons, so the emission peaks at 1.41 eV. Of that relaxation, 0.12 eV is the correction for the cell's size, mostly for the ions' polarisation beyond it. The motion and its forces are only those within the cell. By the forces that set off that motion, the phonons' mean energy is 32 meV, and so the Huang–Rhys factor is 18. That makes the band 0.31 eV wide at half its height in the cold, and 0.42 eV at 300 K. The two states' parabolas cross 0.89 eV up, which is the classical barrier to capture without light. Any error in HSE06's gap passes into these energies. Stiff modes rule the phonons' mean energy, so the Huang–Rhys factor is a lower bound. In our tests in GaN, this method's emission peaks were 0.15 to 0.9 eV too low.", "With the Fermi level less than 1.00 eV below the conduction-band bottom its energy is below zero, so it would form until it had pushed the Fermi level back.", "Only the nearest neighbours are listed, so longer bonds may be left out. HSE06 often makes so wide a gap too narrow, by a few tenths of an eV or, in the widest, by over 2 eV, so levels may lie further from one edge or both than is given, and one just inside the true gap may be missed. The edges' error also passes into the formation energies of charged states, and of those with a shallow or localised carrier."]}, "run_times": {"this_property": ["Our DFT code, r²SCAN single point (10 atoms, 36 k-points): 8 s on 4 vCPUs (AMD EPYC).", "Our DFT code, HSE06 single point with band energies (10 atoms, 36 k-points, bands at 5 k-points): 94 s on 16 vCPUs (AMD EPYC).", "Our DFT code, r²SCAN single point with band energies (10 atoms, 75 k-points, bands at 4 k-points): 13 s on 4 vCPUs (AMD EPYC).", "Our DFT code, r²SCAN DFPT Γ-point phonons, permittivity and Born charges with their ground state (10 atoms, 60 k-points, further k-points of its own for the field's response): 46 s on 16 vCPUs (AMD EPYC).", "pydefect, finite-size charge corrections, 33 runs: 2 to 4 s each on 4 vCPUs (AMD EPYC), summing to 76 s.", "Its runs, timed or not, include those on the perfect crystal, and any on an element, but not those behind its hull of competing phases."]}}